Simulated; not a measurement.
{"formula": "Ba2NiWO6", "space_group": "Fm-3m", "property": "sound speeds, the Debye temperature, and rough estimates of the thermal conductivity", "method": {"name": "Christoffel's equation for sound, starting from the crystal as relaxed in AM05", "program": "VASP 6.6.1", "run_in": "AM05", "by_quantity": ["Debye temperature, longitudinal speed of sound, transverse speed of sound: AM05, from the elastic constants"], "in_general": "The elastic constants, from strained cells in the ground state's own method, give the speeds and the Debye temperature. Cahill's model gives the conductivity of a glass, and Slack's formula a rough one for the crystal, with no scattering calculated and the anharmonicity guessed from Poisson's ratio. In our test on 51 measured crystals, with r²SCAN's elastic constants, Slack's was typically off by a factor of 2.6, either way. The ground state's own program gives the stresses. Our own scripts fit the elastic constants to them, and apply the published formulas."}, "values": {"longitudinal_sound_speed_of_a_polycrystal_in_km/s": 5.46, "shear_sound_speed_of_a_polycrystal_in_km/s": 3.0, "Debye_mean_of_the_sound_speeds_in_km/s": 3.34, "highest_sound_speed_in_any_direction_in_km/s": 5.66, "lowest_sound_speed_in_any_direction_in_km/s": 2.64, "acoustic_impedance_of_a_polycrystal_in_MRayl": 43.2, "Debye_temperature_from_the_elastic_constants_in_K": 424, "least_lattice_thermal_conductivity_at_300_K_by_Cahill's_model_in_W/(m_K)": 1.02, "lattice_thermal_conductivity_at_300_K_by_Slack's_formula_in_W/(m_K)": 8.8}, "structure": {"cell": {"a": 8.016}, "sites": [["Ba", "8c", 0.25, 0.25, 0.25], ["Ni", "4a", 0, 0, 0], ["W", "4b", 0.5, 0.5, 0.5], ["O", "24e", 0.2594, 0, 0]], "relaxed_in": "AM05", "starting_structure": "a measured one from the Crystallography Open Database"}, "notes_on_the_results": {"notes": ["Sound, from the elastic constants by VASP's AM05: in a polycrystal 5.46 km/s lengthwise and 3.00 in shear, from a bulk modulus of 141 GPa, a shear modulus of 71.4 GPa and a density of 7.91 g/cm³. Its acoustic impedance is 43.2 MRayl.", "The three waves' speeds in km/s are 5.20, 3.27 and 3.27 along a. Over all directions they range from 2.64 to 5.66.", "Debye temperature: 424 K, from a mean speed of 3.34 km/s, which is over the single crystal's directions and weights the slowest waves most.", "Cahill's model gives 1.02 W/(m K) at 300 K for the conductivity that its lattice would have as a glass, which is roughly the least that it could have.", "Slack's formula gives 8.8 W/(m K) at 300 K, for 10 atoms in the primitive cell and a Grüneisen parameter of 1.67, which is only guessed from Poisson's ratio, 0.28. No scattering of phonons was calculated."]}, "run_times": {"this_calculation": ["The learned potential PET-OMat, finite-difference Hessian to precondition DFT's relaxation, 5 runs (20 atoms): 10 to 11 s each on 4 vCPUs (Intel Xeon), summing to 51 s.", "VASP, AM05 relaxation in a fixed cell for the elastic constants, 5 runs (20 atoms, 108 k-points, spin-polarised): from 9.7 min (3 steps) to 37 min (4 steps) on 32 vCPUs, summing to 97 min.", "Together these used 52 vCPU-hours."]}}